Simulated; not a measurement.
{"formula": "Hf3N4", "space_group": "I-43d", "property": "the elastic constants, and the bulk, shear and Young's moduli", "method": {"name": "small strains, starting from the crystal as relaxed in MS2", "program": "VASP 6.6.1", "run_in": "MS2", "as_run": ["VASP strained the relaxed crystal, in MS2."], "in_general": "The cell is strained slightly along each independent direction, its atoms are relaxed, and the elastic constants are read from the stresses, in the ground state's own method and magnetic order. The moduli are Hill's means for a dense polycrystal at 0 K. They say how a perfect crystal gives at first, and nothing of when it yields or breaks. Our DFT code, VASP or ABINIT gives the forces and stresses, and our own scripts fit the constants to them. Outside our DFT code they also relax the atoms, and they correct VASP's stress for its cutoff."}, "notes": ["VASP strained the relaxed crystal, in MS2."], "structure": {"cell": {"a": 6.655}, "sites": [["Hf", "12a", 0.375, 0, 0.25], ["N", "16c", 0.0695, 0.0695, 0.0695]], "relaxed_in": "MS2", "starting_structure": "a measured one from the Crystallography Open Database"}, "values": {"bulk_modulus_in_GPa": 262, "shear_modulus_in_GPa": 150, "Young's_modulus_in_GPa": 378}, "notes_on_the_results": {"notes": ["Elastic constants in GPa (atoms relaxed under strains of about 1%): C₁₁ = 475, C₁₂ = 155, C₄₄ = 144.", "A polycrystal, by Hill's mean: bulk modulus 262 GPa, shear modulus 150 GPa, Young's modulus 378 GPa, Poisson's ratio 0.26."]}, "run_times": {"this_calculation": ["The learned potential PET-OMat, finite-difference Hessian to precondition DFT's relaxation, 3 runs (14 atoms): 8 to 11 s each on 4 vCPUs, summing to 29 s.", "VASP, MS2 relaxation in a fixed cell for the elastic constants, 2 runs (14 atoms, 5×5×5 k-mesh, 3 steps): 2.8 to 2.9 min each on 16 vCPUs (AMD EPYC).", "VASP, MS2 relaxation in a fixed cell for the elastic constants (14 atoms, 5×5×5 k-mesh, 2 steps): 2.1 min on 4 vCPUs (AMD EPYC).", "Together these used 1.7 vCPU-hours."]}}